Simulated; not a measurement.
{"formula": "SrLaSn2", "space_group": "P4/mmm", "property": "Mössbauer parameters", "of": {"nucleus": "119Sn"}, "method": {"name": "r²SCAN", "program": "dft", "known_error": "In our tests its isomer shifts missed 27 measured ones by 0.12 mm/s on average, and its splittings were typically a quarter off, and too large for tin(II)."}, "notes": ["The parameters are for atoms at rest. Velocities are for the γ ray of 23.87 keV. The splitting has the sign of eQVzz, for the excited level's tabulated quadrupole moment Q of −132 mb (Stone, IAEA, INDC(NDS)-0833, 2021).", "The isomer shift is against CaSnO₃ or SnO₂, from the density at the nucleus by a straight line that is fitted to the measured shifts of 27 sites. How well it ranks similar crystals hasn't been tested.", "Spin–orbit coupling is left out, which can move the gradients at and beside Sn. In our tests it moved some heavy elements' by next to nothing, and Bi's in Bi₂Se₃ by over half."], "values": {"sites": {"Sn": {"isomer_shift_mm_per_s": 2.2, "quadrupole_splitting_mm_per_s": 1.92, "Vzz_1e21_V_per_m2": -23.1, "asymmetry": 0, "Vzz_axis": "along c"}}}, "structure": {"cell": {"a": 3.679, "c": 9.245}, "sites": [["Sr", "1a", 0, 0, 0], ["La", "1b", 0, 0, 0.5], ["Sn", "2h", 0.5, 0.5, 0.2551]], "relaxed_in": "r²SCAN", "starting_structure": "a calculated one from the Alexandria database"}, "ground_state": {"method": "r²SCAN", "program": "dft", "energy_above_hull_meV_per_atom": 115, "magnetic_order": "none"}, "notes_on_the_results": {"notes": ["By Löwdin's projections, Sn's valence shell holds 1.43 s and 2.82 p electrons, of which the p orbital along the axis of Vzz holds 1.12 electrons, and the two across it 0.85 each on average. These counts move charge from anions to cations, so they compare only between sites with like neighbours, and to about 0.03 electron. In our tests such counts followed large changes of a gradient, but not always those of about 10%. In a few test crystals an s electron was worth about +3.6 mm/s of shift, and a p electron −0.4."]}, "run_times": {"this_property": ["r²SCAN single point with electric field gradients (4 atoms, 8,100 k-points): 22 s on 16 vCPUs (Intel Xeon).", "r²SCAN single point with electric field gradients (4 atoms, 3,072 k-points): 44 s on 4 vCPUs (Intel Xeon).", "r²SCAN single point (4 atoms, 1,620 k-points): 34 s on 4 vCPUs (Intel Xeon).", "Together these used 11 vCPU-minutes."]}}